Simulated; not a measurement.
{"series": "Loss of tBu from MMe2(tBu) as a radical, in the gas", "what_changes": "the central atom, M", "about": "These values are gathered from the members' own records, and the series may have further members that aren't given here. A pair of members is compared in the methods that have both. The methods disagree on it if two put it in opposite orders, each by more than any stated margin, and it's otherwise too close to tell if one is within that margin. Signs are counted likewise. A percentage is null where the mean size is within the margin. Agreement between methods doesn't show that they're right.", "quantities": [{"quantity": "the reaction's enthalpy at 298 K, in kJ/mol", "methods_and_checks": ["Single points, in Gaussian bases, on PBE0-D3(BJ) structures, with shared vibrational and spin–orbit terms. CCSD(T) is in a triple-zeta basis, with MP2's correction to quadruple zeta. A member may never have been made. The check that follows covers only the members that are marked as within it. On 36 measured main-group bond enthalpies (nearly all to H, halogens or alkyls, and none of them to Ga or In), ωB97M-V is off by a mean of 10 kJ/mol (3.1%), and passes the marks that were set beforehand."], "members": [{"member": "BMe2(tBu)", "ωB97M-V": 394.8, "PBE0-D3(BJ)": 366.3, "r²SCAN-D4": 346.7, "ωB97M(2)": 397.4, "CCSD(T)": 393.5}, {"member": "AlMe2(tBu)", "ωB97M-V": 297.8, "PBE0-D3(BJ)": 266.9, "r²SCAN-D4": 254.2, "ωB97M(2)": 296.9, "CCSD(T)": 293.0}, {"member": "GaMe2(tBu)", "ωB97M-V": 266.4, "PBE0-D3(BJ)": 249.4, "r²SCAN-D4": 236.1, "ωB97M(2)": 275.4, "CCSD(T)": 278.1}, {"member": "InMe2(tBu)", "ωB97M-V": 216.1, "PBE0-D3(BJ)": 197.2, "r²SCAN-D4": 181.3, "ωB97M(2)": 222.1, "CCSD(T)": 222.9}, {"member": "PMe2(tBu)", "note": "It's within the check.", "ωB97M-V": 279.2, "PBE0-D3(BJ)": 257.7, "r²SCAN-D4": 239.1, "ωB97M(2)": 286.1, "CCSD(T)": 280.6}, {"member": "AsMe2(tBu)", "note": "It's within the check.", "ωB97M-V": 238.8, "PBE0-D3(BJ)": 226.4, "r²SCAN-D4": 210.3, "ωB97M(2)": 252.6, "CCSD(T)": 249.7}, {"member": "SbMe2(tBu)", "note": "It's within the check.", "ωB97M-V": 212.2, "PBE0-D3(BJ)": 200.6, "r²SCAN-D4": 184.2, "ωB97M(2)": 224.5, "CCSD(T)": 222.9}, {"member": "BiMe2(tBu)", "ωB97M-V": 179.7, "PBE0-D3(BJ)": 171.0, "r²SCAN-D4": 155.8, "ωB97M(2)": 192.0, "CCSD(T)": 192.7}], "agreement": {"margin": 4.0, "all methods": {"on_each_member's_sign": {"agree": 8, "disagree": 0}, "on_each_pair's_order": {"agree": 26, "disagree": 0, "too_close_to_tell": 2}}, "PBE0-D3(BJ) against ωB97M-V": {"on_each_member's_sign": {"agree": 8, "disagree": 0}, "on_each_pair's_order": {"agree": 27, "disagree": 0, "too_close_to_tell": 1}, "mean_difference": -18.7, "mean_absolute_difference_as_percent_of_the_mean_size": 7.2, "mean_absolute_difference_in_changes_between_members_as_percent_of_their_mean_size": 12.5}, "r²SCAN-D4 against ωB97M-V": {"on_each_member's_sign": {"agree": 8, "disagree": 0}, "on_each_pair's_order": {"agree": 26, "disagree": 0, "too_close_to_tell": 2}, "mean_difference": -34.7, "mean_absolute_difference_as_percent_of_the_mean_size": 13.3, "mean_absolute_difference_in_changes_between_members_as_percent_of_their_mean_size": 13.3}, "ωB97M(2) against ωB97M-V": {"on_each_member's_sign": {"agree": 8, "disagree": 0}, "on_each_pair's_order": {"agree": 27, "disagree": 0, "too_close_to_tell": 1}, "mean_difference": 7.75, "mean_absolute_difference_as_percent_of_the_mean_size": 3.1, "mean_absolute_difference_in_changes_between_members_as_percent_of_their_mean_size": 8.0}, "CCSD(T) against ωB97M-V": {"on_each_member's_sign": {"agree": 8, "disagree": 0}, "on_each_pair's_order": {"agree": 26, "disagree": 0, "too_close_to_tell": 2}, "mean_difference": 6.05, "mean_absolute_difference_as_percent_of_the_mean_size": 2.9, "mean_absolute_difference_in_changes_between_members_as_percent_of_their_mean_size": 10.3}}}, {"quantity": "the length of the bond that breaks, in Å", "methods_and_checks": ["Relaxed in PBE0-D3(BJ), in the DFT code. On 33 measured gas-phase bond lengths, PBE0-D3(BJ) is off by a mean of 0.009 Å (0.5%), and passes the marks that were set beforehand."], "members": [{"member": "BMe2(tBu)", "PBE0-D3(BJ)": 1.59}, {"member": "AlMe2(tBu)", "PBE0-D3(BJ)": 1.984}, {"member": "GaMe2(tBu)", "PBE0-D3(BJ)": 1.995}, {"member": "InMe2(tBu)", "PBE0-D3(BJ)": 2.205}, {"member": "PMe2(tBu)", "PBE0-D3(BJ)": 1.879}, {"member": "AsMe2(tBu)", "PBE0-D3(BJ)": 2.005}, {"member": "SbMe2(tBu)", "PBE0-D3(BJ)": 2.203}, {"member": "BiMe2(tBu)", "PBE0-D3(BJ)": 2.299}]}]}